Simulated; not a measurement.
{"formula": "Fe8As", "space_group": "I4/mmm", "property": "core-level shift in X-ray photoemission", "of": {"line": "As 3d", "reference": "arsenic, in space group 166"}, "method": {"name": "r²SCAN without spin–orbit coupling, with a core electron lifted to the Fermi level on one atom in a supercell of 36 atoms, and the valence electrons relaxed (ΔSCF). Our own script subtracts the reference crystal's result", "program": "VASP 6.6.1", "known_error": "Our only tests on magnets were ten lines of Fe, Co, Ni, NiO, Co₃Sn₂S₂, CuBi₂O₄ and VN (to which r²SCAN gives moments), of which divalent Cu's lay 1.5 eV below the measured one, and the others from 0.7 below to 0.4 above, while in ionic oxides without moments most lines were about 1 eV too high."}, "notes": ["A positive shift is a higher binding energy than the reference's. The initial-state part is from the level's depth in the ground state, and the screening part is positive where the hole is screened less well than in the reference. Satellites, vibrations and surfaces are left out.", "The level's depth is from the crystal's own cell, and the screening part from two runs of the supercell with the same settings, with the hole and without. There the hole's atom is a species of its own, and the others may have softer PAW files.", "The reference was calculated at its measured structure.", "The remaining notes are on the crystal's structure and ground state.", "r²SCAN puts the magnetic metals Cr, Fe and Co too low in energy beside many of their compounds, so one that has been made can seem unstable, most of all where that element is among its competing phases.", "r²SCAN can give a metal moments that are too large, or that the real one lacks, and can choose the wrong order."], "caution": "Some of these results are doubtful; see the notes after them.", "structure": {"cell": {"a": 7.41, "c": 3.99}, "sites": [["Fe", "8h", 0.3345, 0.3345, 0], ["Fe", "8i", 0.332, 0, 0], ["As", "2a", 0, 0, 0]], "relaxed_in": "r²SCAN", "starting_structure": "a calculated one from the Alexandria database"}, "values": {"binding_energy_from_the_fermi_level_eV": 41.38, "binding_energy_shift_eV": -0.32, "initial_state_part_eV": -0.1, "screening_part_eV": -0.22, "counted_from": "the Fermi level", "reference_counted_from": "the Fermi level"}, "ground_state": {"method": "r²SCAN", "program": "our DFT code", "energy_above_hull_meV_per_atom": 84, "magnetic_order": "ferromagnetic"}, "notes_on_the_results": {"notes": ["The spins were started in the crystal's ferromagnetic order. The reference, arsenic, is calculated with no moments allowed, so any shift includes what the moments themselves do.", "In the supercell of the reference, arsenic, the hole raises the Fermi level by 0.2 eV, so these energies may all be too low by up to that much."]}, "run_times": {"this_property": ["VASP, r²SCAN ground state with its core levels, 2 runs: 33 s (2 atoms, 5,488 k-points) and 7.1 min (9 atoms, 1,029 k-points, spin-polarised) on 16 vCPUs.", "VASP, r²SCAN ΔSCF core-level binding energy from a ground state and a core-hole run, 2 runs: 2.6 min (32 atoms, 28 k-points) and 14 min (36 atoms, 4×4×4 k-mesh, spin-polarised) on 16 vCPUs (AMD EPYC).", "Together these used 6.4 vCPU-hours.", "Its runs, timed or not, include those on its reference."]}}